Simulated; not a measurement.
{"formula": "VAl", "space_group": "P2_1/m", "property": "altermagnetism and spin splitting", "method": {"name": "r²SCAN", "program": "dft", "known_error": "Its classing of a given order agreed with a second analysis for all 137 antiferromagnets in our tests, so it is as sure as the calculated order and structure."}, "notes": ["The remaining notes are on the crystal's structure and ground state.", "r²SCAN can give a metal moments that are too large, or that the real one lacks, and can choose the wrong order.", "r²SCAN's large moments on V made several metals' volumes over 5% too large in our tests."], "structure": {"cell": {"a": 2.762, "b": 4.434, "c": 4.803, "beta": 94.74}, "sites": [["V", "2e", 0.0767, 0.25, 0.3437], ["Al", "2e", 0.5115, 0.25, 0.8361]], "relaxed_in": "r²SCAN", "starting_structure": "a calculated one from the Alexandria database"}, "values": {"is_altermagnet": false, "largest_spin_moment_within_a_sphere_μB": 1.74}, "ground_state": {"method": "r²SCAN", "program": "dft", "energy_above_hull_meV_per_atom": 0, "magnetic_order": "antiferromagnetic"}, "notes_on_the_results": {"notes": ["In the calculated order, spins are opposed in all of the V–V pairs at 2.73 Å and in all at 2.76 Å. The real crystal's pattern can be another.", "It isn't an altermagnet, since a translation takes one spin's atoms to the other's, which makes the two spins' bands the same at every k-point. None of the orders that were searched is one."]}}